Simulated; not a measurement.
{"formula": "LaAu3F12", "space_group": "R-3c", "property": "lattice thermal conductivity", "of": {"temperature_K": 600}, "method": {"name": "the phonons' Boltzmann equation by relaxation times, with three-phonon and isotope scattering, and wave-like tunnelling between branches, on forces from r²SCAN", "program": "The DFT code and phono3py 4.13, with our own scripts for the force constants", "known_error": "In our tests near 300 K, some in PBEsol, crystals that were too anharmonic for this method or had imaginary modes came out at 0.3 to 4 times the measured value."}, "notes": ["An element's sites are numbered in the order in which the structure lists them.", "Wavevectors q are in the reciprocal axes of the conventional cell.", "The values leave out spin–orbit coupling.", "The remaining notes are on the crystal's structure and ground state.", "In our tests on compounds of Rh, Ir, Pd, Pt or Au with oxygen or a halogen, the gap in r²SCAN was typically 30 to 50% narrower than HSE06's, which may itself be too wide.", "With spin–orbit coupling a gap in r²SCAN is usually too narrow, so it needn't be nearer the real one than the gap without."], "caution": "Some of these results are doubtful; see the notes after them.", "values": {"conductivity_W_per_m_K": null}, "structure": {"cell": {"a": 10.627, "c": 16.326}, "sites": [["La", "6a", 0, 0, 0.25], ["Au", "18e", 0.412, 0, 0.25], ["F", "18e", 0.2284, 0, 0.25], ["F", "18e", 0.5913, 0, 0.25], ["F", "36f", 0.0143, 0.1628, 0.8612]], "relaxed_in": "r²SCAN", "starting_structure": "a measured one from the Crystallography Open Database"}, "ground_state": {"method": "r²SCAN", "program": "dft", "energy_above_hull_meV_per_atom": 0, "magnetic_order": "none"}, "notes_on_the_results": {"notes": ["The conductivity isn't settled, since the fitted force constants give imaginary phonons, among them one of 12i cm⁻¹ at q = (0, 1/2, 1) (in the Brillouin zone of R-3c), with 54% of its kinetic energy on F (21% on F3 and 18% on F1) and 44% on Au, so the crystal may be unstable at 0 K in this method, though the error from the fit or the k-points can be as large in a soft mode.", "With the imaginary modes simply left out, phono3py gives 0.59 W/(m K) at 600 K, as a mean over directions, with principal values from 0.40 to 0.69. That is by relaxation times and tunnelling, and without four-phonon scattering. It may be far off, and counts as no value. In our test in DFT, five real crystals with modes of up to 110i cm⁻¹ came out at 0.3 to 1.9 times their measured conductivities.", "Its harmonic spectrum, by frozen waves, leaves it unsettled whether any mode is imaginary. The lowest came out at 12i cm⁻¹ at q = (0, 1/2, 1).", "The remaining notes are on the crystal's structure and ground state.", "The ground state's band edges weren't searched for again with spin–orbit coupling, so its gap with that may be too wide."]}, "run_times": {"this_property": ["Drawing of randomly displaced supercells: 2 s on 4 vCPUs (Intel Xeon).", "r²SCAN single point, 50 runs: from 12 s (128 atoms, 1 k-point) to 50 s (160 atoms, 2 k-points) on 16 vCPUs, summing to 21 min.", "r²SCAN DFPT permittivity and Born charges with their ground state (32 atoms, 32 k-points, further k-points of its own for the field's response): 23 s on 16 vCPUs (AMD EPYC).", "phono3py, harmonic phonons, after a fit of force constants to given forces (32 atoms, 225 q-points): 1.7 min on 16 vCPUs (Intel Xeon).", "phono3py, phonon Boltzmann transport by relaxation times with three-phonon scattering, after a fit of force constants to given forces (32 atoms, 225 q-points): 3.6 min on 16 vCPUs (Intel Xeon).", "Together these used 7.2 vCPU-hours."]}}